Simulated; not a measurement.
{"formula": "Ag3PSe4", "space_group": "Pmn2_1", "property": "refractive index and optical absorption", "method": {"name": "r²SCAN by independent particles, moved to HSE06's gap, without excitons, local fields, phonons or spin–orbit coupling", "program": "dft", "known_error": "In our tests on 54 crystals with direct gaps over 1.2 eV, it missed the refractive index measured below the gap by 3% on average, while Abbe numbers were about a quarter too high, and absorption near the edge was often only half the measured."}, "notes": ["Local fields, which are strong in a molecule or a molecular ion, would lower the index most along its bonds, and can halve the birefringence.", "The onsets share the error of HSE06's gap. In our tests on 80 compounds of Cu or Ag, HSE06 missed the measured gap by 0.35 eV on average, and was usually too narrow.", "The remaining notes are on the crystal's structure and ground state.", "r²SCAN puts Cu's and Ag's filled d levels too high, so such a compound's gap is typically 0.6 to 1.1 eV too narrow, and can close."], "caution": "Some of these results are doubtful; see the notes after them.", "structure": {"cell": {"a": 7.957, "b": 7.346, "c": 6.675}, "sites": [["Ag", "2a", 0, 0.1626, 0], ["Ag", "4b", 0.2045, 0.2793, 0.3771], ["P", "2a", 0, 0.7986, 0.4069], ["Se", "2a", 0, 0.0644, 0.5688], ["Se", "2a", 0, 0.811, 0.0736], ["Se", "4b", 0.225, 0.6372, 0.5024]], "relaxed_in": "r²SCAN", "starting_structure": "a calculated one from the Materials Project"}, "values": {"refractive_index_at_long_wavelengths": 2.78, "electronic_permittivity": 7.74, "refractive_index_at_589_nm": 3.2, "refractive_index_at_589_nm_by_polarisation": {"along a": 3.06, "along b": 3.28, "along c": 3.26}, "birefringence_at_long_wavelengths": 0.031, "birefringence_at_589_nm": 0.22, "abbe_number": null, "onset_of_direct_absorption_at_1_per_μm_eV": 1.72, "onset_above_band_gap_eV": 0.31, "onset_of_direct_absorption_at_10_per_μm_eV": 2.54, "direct_absorption_at_589_nm_per_μm": 4.4, "efficiency_of_an_ideal_solar_cell_0.5_μm_thick_by_direct_absorption_percent": 22.8}, "ground_state": {"method": "r²SCAN", "program": "dft", "energy_above_hull_meV_per_atom": 2, "magnetic_order": "none"}, "notes_on_the_results": {"notes": ["Every transition is moved up by 0.57 eV, which makes the least direct gap 1.54 eV, as in HSE06. The band gap in HSE06 is 1.41 eV, and without phonons nothing is absorbed between the two.", "The transition across r²SCAN's least direct gap, at Γ, is forbidden or nearly so: its Kane energy 2|p|²/m is under 0.01 eV. The first transition at that point whose mean Kane energy is 1 eV or more lies 0.04 eV higher.", "Some polarisation reaches 1 per μm at 1.60 eV, and at 2.01 eV all of them do, a spread of 0.40 eV. By axis, it is first reached at 1.60 eV along a, 2.01 eV along b and 1.89 eV along c.", "Up to 9 eV, the mean ε₂, smoothed, has peaks of 9.4 at 3.7 eV and 6.5 at 8.1 eV.", "Light of 589 nm lies above the direct gap, so the index there is the real part of a complex one, which we haven't tested and which can change fast with the wavelength. The mean index rises by 0.2821 from 656 to 486 nm, for an Abbe number of 7.8, which doesn't count, since the crystal absorbs at or near those wavelengths.", "Sunlight (AM1.5G) offers 32.5 mA/cm² above the band gap of 1.41 eV, of which a film 500 nm thick on a mirror, with no reflection at its front, absorbs 22.5. With only the radiative loss of a perfect absorber with that gap, a film's efficiency would be 22.8%.", "The remaining notes are on the crystal's structure and ground state.", "The crystal's relaxation moved far from the starting structure."]}, "run_times": {"this_property": ["HSE06 single point with band energies (16 atoms, 54 k-points, bands at 1 k-point): 7.9 min on 16 vCPUs (AMD EPYC).", "r²SCAN single point with independent-particle optics, 2 runs (16 atoms, 96 k-points): 1.7 min (1 k-point for the optics, 24 empty bands) and 32 min (72 empty bands) on 4 vCPUs (AMD EPYC).", "Together these used 4.3 vCPU-hours."]}}